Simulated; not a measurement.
{"formula": "RbCuUSe3", "space_group": "Cmcm", "property": "electric field gradients and quadrupole couplings", "method": {"name": "r²SCAN+rVV10", "program": "dft", "known_error": "In our tests on 74 crystals, none a known magnet or with a U, 83 quadrupole couplings lay typically 10% from the measured ones, but small ones can be far off, and in four salts with nearly degenerate d orbitals Fe's Mössbauer splittings were mostly 1.6 to 3 times too large."}, "notes": ["The gradients are for atoms at rest. Vzz is the tensor's principal value of largest size. A coupling is the size of eQVzz/h, for the isotope's tabulated quadrupole moment Q (Stone, IAEA, INDC(NDS)-0833, 2021). A site's number counts its element's sites in the structure's order.", "Spin–orbit coupling is left out, which can move the gradients at and beside U. In our tests it moved some heavy elements' by next to nothing, and Bi's in Bi₂Se₃ by over half.", "The gradients are those of the magnetic state, whose order, uneven filling of the orbitals or slight distortion can give a site a gradient or an asymmetry that the structure's symmetry forbids. Where it makes a site's atoms differ, the largest is given. An NQR line leaves out the hyperfine field of that order, which would split it.", "The remaining notes are on the crystal's structure and ground state.", "A partly filled 5f shell has several states in r²SCAN, and a calculation can end in one that is up to 0.1 eV per atom above the lowest, with another gap and another ranking of the magnetic orders.", "The ground state's moments on uranium are the spins alone, without the orbital moments that spin–orbit coupling brings. The real moments on uranium, and their order, may be quite different, or they may vanish.", "r²SCAN puts the filled 5f levels of uranium too high and the empty ones too low, so the real gap may be much wider than r²SCAN's.", "With spin–orbit coupling a gap in r²SCAN+rVV10 is usually too narrow, so it needn't be nearer the real one than the gap without.", "r²SCAN+rVV10 can choose the wrong magnetic order, or give one to a crystal that really has none."], "caution": "Some of these results are doubtful; see the notes after them.", "values": {"sites": {"Rb": {"Vzz_1e21_V_per_m2": -1.62, "asymmetry": 0.95, "isotope": "87Rb", "quadrupole_coupling_size_MHz": 5.24, "highest_NQR_line_MHz": 2.99}, "Cu": {"Vzz_1e21_V_per_m2": -0.48, "asymmetry": 0.76, "Vzz_axis": "along a", "isotope": "63Cu", "quadrupole_coupling_size_MHz": 2.56, "highest_NQR_line_MHz": 1.4}, "U": {"Vzz_1e21_V_per_m2": null}, "Se1": {"Vzz_1e21_V_per_m2": 10.6, "asymmetry": 0.7}, "Se2": {"Vzz_1e21_V_per_m2": 11.5, "asymmetry": 0.09}}}, "structure": {"cell": {"a": 4.103, "b": 14.897, "c": 10.718}, "sites": [["Rb", "4c", 0, 0.2572, 0.25], ["Cu", "4c", 0, 0.5353, 0.25], ["U", "4a", 0, 0, 0], ["Se", "4c", 0, 0.9402, 0.25], ["Se", "8f", 0, 0.3745, 0.5621]], "relaxed_in": "r²SCAN+rVV10", "starting_structure": "a calculated one from the Open Quantum Materials Database"}, "ground_state": {"method": "r²SCAN+rVV10", "program": "dft", "energy_above_hull_meV_per_atom": 0, "magnetic_order": "ferromagnetic", "kind_of_order_is_decided_in_this_method": false}, "notes_on_the_results": {"notes": ["In 10²¹ V/m², Vzz comes out as −9.81 (asymmetry 0.82) at U. That isn't given as a value, since the f shell may be partly filled, and this calculation can't be relied on for which of its orbitals are filled.", "By Löwdin's projections, Cu's d orbitals hold 9.76 electrons, and dxy + dx²−y² − (dxz + dyz)/2 − dz² is −0.03, with z along the axis of Vzz. These counts move charge from anions to cations, so they compare only between sites with like neighbours, and to about 0.03 electron. A positive imbalance makes Vzz more positive, but uneven p orbitals, which aren't counted, often outweigh it.", "Where the asymmetry is near 1, Vzz's sign and axis say little.", "The remaining notes are on the crystal's structure and ground state.", "The magnetic order is undecided, since the lowest states are too close to rank with confidence."]}, "run_times": {"this_property": ["r²SCAN+rVV10 single point with electric field gradients (12 atoms, 120 k-points, spin-polarised): 2.7 min on 16 vCPUs (AMD EPYC).", "r²SCAN+rVV10 single point (12 atoms, 120 k-points, spin-polarised): 2.9 min on 16 vCPUs (AMD EPYC).", "Together these used 90 vCPU-minutes."]}}